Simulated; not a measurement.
{"material": "amorphous Zn₈₀Mg₁₁Ga₉ oxide", "nominal_atomic_percent": {"Ga": 4.4, "Mg": 5.38, "O": 51.1, "Zn": 39.12}, "how_its_cells_were_made": "The learned potential PET-MAD-S 1.6 cooled 6 melts of about 100 atoms (starting temperature 2300 to 2500 K) at 51 to 160 K/ps, with its pressure corrected to DFT's, to 45% of their starting temperature, and then to 300 K in a few ps. VASP, in r²SCAN+rVV10 without spin, then relaxed each glass's atoms and volume at 0 K. Springs kept the hot anions from pairing. So fast a quench leaves more disorder than a real glass has, and the composition may really crystallise or unmix.", "cell": "Number 2 of 6. One cell's values scatter about the glass's.", "atoms_in_the_cell": {"Ga": 4, "Mg": 5, "O": 50, "Zn": 39}, "structure": {"method": "A learned potential's quench, last relaxed in r²SCAN+rVV10 by our DFT code.", "cubic_cell_side_angstrom": 10.713, "positions_angstrom": {"Ga": [[2.93, 0.9, 7.15], [10.35, 4.65, 9.06], [0.17, 5.44, 4.31], [3.95, 8.83, 8.58]], "Mg": [[0.39, 7.89, 1.9], [9.02, 9.35, 8.13], [0.57, 10.47, 4.55], [5.11, 3.18, 8.14], [7.86, 6.35, 4.97]], "O": [[1.27, 1.68, 6.95], [7.97, 8.26, 4.43], [0.7, 8.62, 3.74], [4.13, 7.74, 4.04], [2.0, 6.64, 1.82], [9.47, 0.73, 4.17], [4.97, 7.59, 1.31], [6.91, 6.65, 6.69], [8.7, 4.65, 8.3], [4.13, 1.48, 5.83], [10.06, 6.16, 2.83], [10.3, 10.53, 9.19], [10.17, 9.6, 6.29], [0.31, 3.57, 1.64], [10.52, 5.73, 10.53], [6.71, 1.92, 8.86], [8.64, 1.22, 0.96], [2.29, 1.07, 0.13], [9.52, 7.5, 8.45], [2.51, 10.07, 8.35], [0.28, 3.6, 4.75], [2.33, 10.23, 5.67], [9.4, 8.6, 1.19], [8.18, 3.88, 0.55], [9.78, 6.29, 5.56], [0.1, 2.86, 9.44], [4.03, 4.93, 7.25], [5.55, 4.69, 1.8], [6.43, 1.85, 3.57], [6.61, 9.75, 1.93], [7.44, 10.06, 6.98], [1.59, 0.97, 3.37], [1.69, 9.13, 0.82], [8.52, 3.53, 3.45], [7.33, 6.86, 10.25], [0.89, 4.97, 7.67], [6.22, 5.48, 4.28], [2.77, 4.32, 10.49], [1.82, 7.59, 6.74], [6.33, 3.46, 6.55], [1.95, 5.67, 4.68], [3.41, 7.35, 9.46], [9.08, 1.92, 6.75], [7.73, 9.52, 9.68], [5.28, 1.91, 0.65], [5.03, 9.88, 9.68], [4.0, 10.61, 2.73], [3.62, 1.96, 8.57], [4.72, 8.74, 6.94], [5.43, 4.43, 9.63]], "Zn": [[6.54, 8.5, 6.35], [1.04, 3.47, 6.52], [3.89, 5.54, 9.17], [2.56, 5.83, 6.52], [3.34, 8.54, 5.65], [9.27, 7.25, 10.44], [1.33, 10.24, 9.99], [9.26, 2.72, 5.03], [1.16, 9.37, 7.12], [3.31, 0.65, 4.34], [3.11, 7.7, 0.62], [6.72, 5.19, 0.19], [1.37, 5.1, 0.9], [9.05, 10.24, 0.14], [4.95, 8.94, 2.73], [2.27, 7.26, 3.64], [5.83, 2.11, 5.34], [5.12, 6.29, 2.85], [4.14, 0.83, 10.16], [9.91, 8.17, 4.87], [6.6, 0.02, 8.67], [8.62, 0.15, 5.78], [10.42, 1.4, 8.09], [5.58, 5.28, 6.15], [7.79, 6.38, 8.36], [9.87, 2.6, 0.39], [8.31, 1.54, 2.83], [2.08, 2.67, 9.72], [7.85, 3.07, 7.74], [2.25, 0.02, 1.79], [0.83, 2.61, 3.14], [4.44, 3.7, 0.56], [0.05, 6.75, 7.22], [9.28, 4.68, 1.93], [5.65, 0.76, 2.14], [6.35, 8.58, 0.1], [6.61, 3.86, 3.19], [8.12, 8.81, 2.63], [7.1, 2.33, 10.7]]}}, "density": {"method": "The volume that VASP's r²SCAN+rVV10 gave after the learned potential's quench.", "known_error": "It was 4% from the measured density (root mean square) in 45 oxide glasses and dense films.", "g_per_cm3": 5.06}, "thermal_conductivity": {"method": "Calculated by the harmonic theory of Allen and Feldman, in r²SCAN+rVV10 without spin, by our plane-wave PAW DFT code. That relaxed the cell's atoms again at its volume, to 0.003 eV/Å, and found its force constants by perturbation theory, at 500 eV and Γ. They were interpolated to 4×4×4 wavevectors, with the long-ranged forces of the Born charges. A mode's diffusivity sums its couplings to the others by the heat flux, and we gave that sum's delta function a Gaussian's standard deviation of 0.99 meV, which is four spacings of the lower half of the modes. The modes have Bose–Einstein statistics, and the structure is frozen at every temperature. Anharmonicity, the long free paths of sound waves, any electrons' heat and a film's interfaces are left out.", "known_error": "It usually reads low, and it failed its check on films. For about 55 bulk oxide glasses at room temperature, it gave a median 0.8 of the measured value, and 0.65 to 1.1 for eight in ten. About a quarter of those were measured as diffusivities, which we multiplied by our own heat capacities. For 19 oxide and nitride films the median was 0.8 too, but that range was 0.5 to 1.6, and it predicted the changes between one laboratory's films no better than assuming none. In–Zn and In–Ga–Zn oxides read 0.45 to 0.75, and no oxide of Hf or Zr could be checked. Other temperatures are nearly unchecked, and the cold values can be much lower still, as Si₃N₄'s was at 100 K.", "at_300_k_w_per_m_k": 0.746, "along_x_y_and_z_at_300_k_w_per_m_k": [0.695, 0.749, 0.795], "by_temperature_w_per_m_k": {"100 K": 0.45, "150 K": 0.572, "200 K": 0.653, "250 K": 0.708, "300 K": 0.746, "400 K": 0.792, "500 K": 0.817, "600 K": 0.831}}, "dielectric_response": {"method": "Perturbation theory in r²SCAN+rVV10 by our DFT code, on a shifted 2×2×2 mesh, with the ions' part from the harmonic modes at Γ. One soft mode can dominate that part in a cell.", "known_error": "These weren't themselves checked against measurements. In 356 oxide cells both constants were a median 2% above those of a method in VASP, whose static constant erred by about 25% against measured oxides. That one was 1.6 to 1.8 times too high for five of nine films with much La or Zr, and only 0.4 to 0.6 of the four highest measured constants, those of Nb₂O₅, SrTa₂O₆, LaLuO₃ and a bismuth borate.", "electronic_dielectric_constant": 3.94, "static_dielectric_constant": 10.8, "mean_born_charges_e": {"Ga": 2.77, "Mg": 2.0, "O": -2.0, "Zn": 2.02}}, "notes_on_the_results": {"remarks": ["2 of the 6 melts showed Bragg peaks at first, and ended amorphous only when cooled again, faster."]}, "run_times": ["r²SCAN+rVV10 relaxation, perturbation theory with a field and Allen–Feldman sums in our DFT code (98 atoms): 568 s on 16 vCPUs (AMD EPYC)."]}